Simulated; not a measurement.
{"formula": "Ba2Sr3Mg3", "space_group": "Immm", "property": "plasma frequency and Fermi velocity", "method": {"name": "r²SCAN", "program": "The DFT code and BoltzTraP2 26.3.1", "known_error": "In our tests on 28 metals, its plasma frequencies missed the measured ones by 13% in the median and were mostly too high, most of all in the magnets Fe and FeSn, at 1.7 and 2.6 times the measured."}, "notes": ["BoltzTraP2 interpolated the bands from 792 irreducible k-points. The sums over the Fermi surface are at 300 K, without spin–orbit coupling. The plasma frequency is Drude's, unscreened. All electrons are taken to have one mean free path λ, which isn't calculated. Correlations that make electrons heavier are left out.", "These are the figures of the magnetic order that is given, and can change much with that order."], "caution": "The crystal's structure or ground state is in some doubt; see the notes after the results.", "structure": {"cell": {"a": 4.435, "b": 6.128, "c": 25.483}, "sites": [["Ba", "4i", 0, 0, 0.2282], ["Sr", "2a", 0, 0, 0], ["Sr", "4j", 0.5, 0, 0.3856], ["Mg", "2c", 0.5, 0.5, 0], ["Mg", "4j", 0.5, 0, 0.1114]], "relaxed_in": "r²SCAN", "starting_structure": "a calculated one from the Alexandria database"}, "values": {"plasma_frequency_eV": 2.48, "rms_fermi_velocity_1e5_m_per_s": 3.76, "resistivity_times_mean_free_path_1e-16_ohm_m2": 33.8, "lowest_plasma_frequency_eV": 1.67, "highest_plasma_frequency_eV": 3.41, "resistivity_times_mean_free_path_along_best_axis_1e-16_ohm_m2": 20.2, "resistivity_times_mean_free_path_along_worst_axis_1e-16_ohm_m2": 59.5}, "ground_state": {"method": "r²SCAN", "program": "dft", "energy_above_hull_meV_per_atom": 70, "magnetic_order": "ferrimagnetic"}, "notes_on_the_results": {"notes": ["The plasma frequency is 3.41 eV along a, 2.00 along b and 1.67 along c, with a root mean square of 2.48.", "The resistivity times λ is 20.2 × 10⁻¹⁶ Ω m² along a, 44.5 along b and 59.5 along c, with a harmonic mean of 33.8.", "The mean plasma frequency is 1.64 eV for the spin of the positive moments and 1.85 eV for the spin of the negative moments, which add in squares. In these sums the two spins have 0.26 and 0.46 states per eV and atom, with root-mean-square velocities of 4.15 and 3.53 × 10⁵ m/s. With one relaxation time, the current's spin polarisation is 12%, in favour of the spin of the negative moments.", "The remaining notes are on the crystal's structure and ground state.", "DFT often gives a metal weak moments that the real one lacks, so this one's may not be real."]}, "run_times": {"this_property": ["r²SCAN single point with band energies, 7 runs (8 atoms, 336 k-points, spin-polarised): from 26 s (bands at 59 k-points) to 58 s (bands at 792 k-points) on 16 vCPUs (AMD EPYC), summing to 4.8 min.", "BoltzTraP2, band interpolation and Boltzmann transport, 4 runs (8 atoms): from 5 s (14 bands, 59 irreducible k-points) to 9 s (15 bands, 792 irreducible k-points) on 4 vCPUs (AMD EPYC), summing to 25 s.", "Together these used 78 vCPU-minutes."]}}